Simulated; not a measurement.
{"formula": "Fr2MnCl4", "space_group": "I4/mmm", "property": "altermagnetism and spin splitting", "method": {"name": "r²SCAN+U+rVV10 (U = 1.7 eV on Mn)", "program": "dft", "known_error": "Its classing of a given order agreed with a second analysis for all 137 antiferromagnets in our tests, so it is as sure as the calculated order and structure."}, "notes": ["In the calculated order, spins are opposed in all of the Mn–Mn pairs at 5.15 Å and in none at 7.28 Å. The real crystal's pattern can be another.", "The values leave out spin–orbit coupling.", "The remaining notes are on the crystal's structure and ground state.", "Nearly all the compounds of Fr from which the hull is built are copies of like elements' compounds, so a missing competing phase is likelier than usual.", "In our tests on five chlorides and bromides, the gap in r²SCAN with a U was up to 1.5 eV too narrow.", "r²SCAN+U+rVV10 can choose the wrong magnetic order, or give one to a crystal that really has none."], "values": {"is_altermagnet": false, "largest_spin_moment_within_a_sphere_μB": 4.47}, "structure": {"cell": {"a": 5.149, "c": 17.108}, "sites": [["Fr", "4e", 0, 0, 0.3547], ["Mn", "2a", 0, 0, 0], ["Cl", "4c", 0, 0.5, 0], ["Cl", "4e", 0, 0, 0.1474]], "relaxed_in": "r²SCAN+U+rVV10 (U = 1.7 eV on Mn)", "starting_structure": "a guess, made by putting other elements into another crystal's structure, with its cell estimated from like compounds, by learned potentials and a fit to DFT's volumes"}, "ground_state": {"method": "r²SCAN+U+rVV10", "program": "dft", "energy_above_hull_meV_per_atom": 2, "magnetic_order": "antiferromagnetic"}, "notes_on_the_results": {"notes": ["It isn't an altermagnet, since a translation takes one spin's atoms to the other's, which makes the two spins' bands the same at every k-point. None of the orders that were searched is one."]}}